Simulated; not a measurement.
{"formula": "Ba2S3", "space_group": "I4_1md", "property": "piezoelectric response", "method": {"name": "r²SCAN+rVV10, from the Berry phases and stresses of strained cells, the Born charges and the vibrations at Γ, at 0 K, with the response to a field in r²SCAN", "program": "dft", "known_error": "In our tests of r²SCAN on three crystals like wurtzite, d₃₃ was 2 to 20% from the measured one, and a soft crystal's coefficients, or those whose electrons' and atoms' parts largely cancel, can be much further off."}, "notes": ["The coefficients are the independent ones of one domain, in Voigt's notation, with x along a and y in the plane of a and b. e is for a held strain, and d for a free crystal.", "The remaining notes are on the crystal's structure and ground state.", "The gap in r²SCAN+rVV10 is typically 20 to 30% too narrow, by our tests."], "values": {"largest_longitudinal_e_C_per_m2": 0.54, "largest_longitudinal_d_pC_per_N": 20.8, "largest_shear_d_pC_per_N": 52.2, "size_of_hydrostatic_d_pC_per_N": 3.5, "largest_longitudinal_g_mV_m_per_N": 153, "largest_thickness_coupling_k2_percent": 4.5, "largest_shear_thickness_coupling_k2_percent": 21.3, "largest_clamped_film_e31f_C_per_m2": 0.95, "largest_harvesting_figure_GPa": 7.2, "e_C_per_m2": {"e15": -0.65, "e31": -0.17, "e33": 0.13}, "d_pC_per_N": {"d15": -52.2, "d31": -3.9, "d33": 4.3}, "elastic_constants_GPa": {"C11": 73.1, "C12": 4.9, "C13": 31.6, "C33": 86.6, "C44": 12.5, "C66": 15.1}}, "structure": {"cell": {"a": 5.949, "c": 16.089}, "sites": [["Ba", "4a", 0, 0, 0], ["Ba", "4a", 0, 0, 0.4003], ["S", "4a", 0, 0, 0.1978], ["S", "8b", 0, 0.3227, 0.8376]], "relaxed_in": "r²SCAN+rVV10", "starting_structure": "a calculated one from the Materials Project"}, "ground_state": {"method": "r²SCAN+rVV10", "program": "dft", "energy_above_hull_meV_per_atom": 39, "magnetic_order": "none"}, "notes_on_the_results": {"notes": ["The longitudinal e is largest in size along any direction 56° from c, at −0.54 C/m². Of that, +0.03 comes from the electrons with the atoms held, and −0.57 from the atoms' shifts, to which the vibration at 68 cm⁻¹ (61% S and 39% Ba, by kinetic energy) gives −0.45.", "A plate's most nearly longitudinal thickness vibration has a coupling k² of up to 4.5%, with the plate's normal along (x, y, z) = (0.60, 0.60, 0.52). Along it, the static permittivity with the cell held is 13.1, and the stiffness against stretching is 57 GPa. A shear thickness vibration's k² is up to 21.3%, with the normal along any direction normal to c. Its motion is along (x, y, z) = (0.00, 0.00, 1.00) if the normal lies along x, with an e of 0.65 C/m² in size and a stiffness at zero field of 12.5 GPa. The static permittivity along that normal is 14.3.", "In a film that its substrate holds in the plane, the transverse coefficient e₃₁,f, which is the charge on its faces for a stretch in the plane, is up to 0.95 C/m² in size, with the film's normal along any direction 64° from c. With that normal, e₃₁,f is +0.95 C/m² for a stretch along (x, y, z) = (−0.43, 0.00, 0.90) if the normal lies between x and z, against +0.19 for one across that. Of the +0.95, −0.10 comes from the electrons with the atoms held, and +1.05 from the atoms' shifts, to which the vibration at 68 cm⁻¹ (61% S and 39% Ba, by kinetic energy) gives +0.82. The harvesting figure e₃₁,f²/ε is up to 7.2 GPa, with the normal along any direction 61° from c, where the film's relative permittivity is 14.1.", "In size, the largest longitudinal d is 20.8 pC/N, along any direction 56° from c. The largest voltage coefficient g of a plate with electrodes on its faces, which is d over the free crystal's permittivity, both along its normal, is 153 mV m/N, along any direction 52° from c. The largest shear coefficient of any cut is 52.2 pC/N in size, with the field along any direction normal to c, and the shear in a plane that contains the field. The hydrostatic coefficient, which is the polarisation that an equal pressure on all sides gives, is 3.5 pC/N in size. For a field along the polar axis, in whichever sense gives the larger result, the least of the three principal strain coefficients is −3.9 pC/N."]}, "run_times": {"this_property": ["r²SCAN+rVV10 finite-difference Γ-point phonons with their ground state (10 atoms, 75 k-points): 43 s on 16 vCPUs (AMD EPYC).", "r²SCAN DFPT permittivity and Born charges with their ground state (10 atoms, 75 k-points, further k-points of its own for the field's response): 19 s on 16 vCPUs (AMD EPYC).", "r²SCAN+rVV10 single point with Berry-phase polarisation, 3 runs (10 atoms, 6×6×6 k-mesh): 58 to 71 s each on 4 vCPUs (AMD EPYC), summing to 3.3 min.", "r²SCAN+rVV10 single point with Berry-phase polarisation, 2 runs (10 atoms, 6×6×6 k-mesh): 37 to 42 s each on 16 vCPUs (AMD EPYC).", "Together these used 51 vCPU-minutes."]}}